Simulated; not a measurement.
{"formula": "BAs", "space_group": "F-43m", "property": "second-order optical susceptibility", "method": {"name": "r²SCAN perturbation theory to third order, for the electrons at low frequency with the ions held", "program": "The DFT code, with our own scripts for the figures over directions", "known_error": "In our tests on CdTe, ZnGeP₂, GaAs and ZnO, whose gaps in r²SCAN are under 1.5 eV, the largest entries were 1.2, 1.2, 1.35 and 3.2 times those measured with infrared light (ZnO's by Zu et al., arXiv:2304.14532), and a smaller entry was far rougher."}, "notes": ["The response has local fields but no excitons, and keeps r²SCAN's own gap, which is about 1.4 eV on its k-mesh, though a mesh can miss the band edges.", "d is half of χ⁽²⁾, in Voigt's notation with x, y and z along a, b and c. Symmetry, and Kleinman's at low frequency, gives the entries that aren't listed, and all change sign in the inverted crystal.", "A powder's d is Kurtz and Perry's root mean square over orientations, which ignores phase matching. The largest d is a size, without its sign.", "A direction in square brackets is a lattice vector's.", "The remaining notes are on the crystal's structure and ground state.", "The gap in r²SCAN is typically 20 to 30% too narrow, by our tests."], "values": {"powder_d_pm_per_V": 10.9, "largest_d_with_pump_and_harmonic_polarised_alike_pm_per_V": 14.9, "light_polarised_for_that_d": "along [111]", "d_pm_per_V": {"d14": -12.9}, "refractive_index": 3.053, "miller_ratio_pm_per_V": 0.019}, "measured": ["Measured: refractive index 3.29 (at 657 nm, Fabry-Perot interference).", "Measured: refractive index 3.04 (at 908 nm, Fabry-Perot interference)."], "structure": {"cell": {"a": 4.784}, "sites": [["B", "4a", 0, 0, 0], ["As", "4c", 0.25, 0.25, 0.25]], "relaxed_in": "r²SCAN", "starting_structure": "a measured one from the Crystallography Open Database"}, "ground_state": {"method": "r²SCAN", "program": "dft", "energy_above_hull_meV_per_atom": 19, "magnetic_order": "none"}, "notes_on_the_results": {"notes": ["Miller's ratio is the powder's d over the cube of the mean linear susceptibility. The run bounds its own numerical error at 0.01 pm/V in an entry of d."]}, "run_times": {"this_property": ["r²SCAN DFPT Raman tensors and χ⁽²⁾ with their ground state (2 atoms, 5×5×5 k-mesh, 10×10×10 k-mesh for the field's response in a reduced basis): 57 s on 16 vCPUs (Intel Xeon)."]}}